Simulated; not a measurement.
{"step": "HCl* → Cl* + H*", "covered_by": "Cl*, 10 in the cell, or 8.1 a nm²", "face": "tetragonal MoSi₂(112)", "about": "Part of a network of reactions for the thermal atomic layer deposition of MoSi2 on itself. The slab was cut from the crystal at rev-vdW-DF2's lattice (a = 3.215, c = 7.867 Å), and is 8.3 Å thick, with its lowest 57% of atoms held and Si outermost. In rev-vdW-DF2 it had the lowest surface energy of 19 endings of 9 low-index faces that aren't polar, each in its smallest cell, at chemical potentials midway between those of the film's equilibria with its two neighbouring solids. In rev-vdW-DF2's tests of this slab with Cl, CO and an adatom, a finer k-mesh than the energies' moved an energy of adsorption by up to 0.02 eV (1.8%), a wider cell (where the site was the same) by 0.03 eV (2.3%), and more held layers by 0.09 eV (7.4%), where the percentages are of those energies' mean size. Its outer atoms shift off their symmetric places, in patterns that lie within 0.02 eV a cell of one another. The film is taken to be this form of the crystal, though it may grow in another, or be amorphous.", "method": "Plane-wave PAW DFT in our DFT code. rev-vdW-DF2 made the structures and vibrations, from starts that learned potentials proposed, and r²SCAN+rVV10, optB88-vdW and RPBE are single points on those structures. optB88-vdW is close kin to rev-vdW-DF2, so their agreement shows little. RPBE has no dispersion, so it binds large fragments too weakly, to the slab and to each other. A star marks what is adsorbed. Energies are electronic, with no zero-point energy unless they say so. PET-MAD ran with D3 dispersion. The slab is Mo24Si60, with its lowest 48 atoms held, in a cell of 1.24 nm² by 25 Å, with a dipole correction. Its k-mesh is 2×2 shifted for structures and 3×3 for energies, which are extrapolated from a Gaussian smearing of 0.2 eV. Each energy had a search for lower electronic states. rev-vdW-DF2's also tested for a magnet, and the other methods have spin only where it found one. In a bond or a structure the slab's atoms are marked (s) and the layer's (l), and z is from the slab's highest atom under the layer alone. Atoms count as bonded within 1.22 times the sum of their covalent radii plus 0.1 Å, and hollows of different stacking aren't told apart. Wavenumbers are with the slab held still, so by the reduced mass the stretch of a bond to one of its atoms is too low, by up to about half where that atom is much the lighter. The layer is held still too, so the stretch of a heavy atom's bond to one of its light atoms can be several times too low. The layer's copies are spectators, and whatever the equation names is added to them. Every structure has that same count, which stay whole on the slab but are arranged anew, and its energy is taken against the layer alone, as its own search arranged it, which needn't be the lowest way. What is added can squeeze the spectators into the rest of a small cell, which can cost more than on a wide face at this coverage. Only a metal atom that is added, bare or in a complex, may bond to spectators, and not if one of its ligands is their like. Any other bond to one counts as another species, and so as another step. Whether such a layer would form, or last at a process's temperature, isn't tested here. Each reactant and product is at its lowest found, in a cell of its own with the whole layer.", "the_layer_alone_in_rev-vdW-DF2": {"copies_by_their_bonds": {"Cl to 1 Si": 7, "Cl to 1 Mo and 1 Si": 3}, "it_rebuilds_the_face": "It moves atoms of the slab by up to about 1.3 Å."}, "search": "The learned potential PET-MAD began 18 scans and 40 guesses with the bonds half made, tried tops in 112 further arrangements of the spectators, and refined the lowest. DFT tried 2 of its lowest paths, and a lower one may exist. Moves between sites, of the spectators too, are taken to be faster than the step.", "known_errors": ["Against 15 barriers of small molecules on Ru, Rh, Ir and NiAl, derived from measurements (three are those of functionals that match molecular beams, one of them RPBE), the mean absolute error was 0.41 eV (46% of the mean size) in rev-vdW-DF2, 0.50 (55%) in r²SCAN+rVV10, 0.35 (39%) in optB88-vdW and 0.16 (18%) in RPBE. On average rev-vdW-DF2 put the 7 from the gas 0.56 eV (77%) too low, the 5 splittings on the surface 0.29 eV (31%) too low and the 3 recombinations 0.28 eV (22%) too high. In rev-vdW-DF2, 29 differences between them of over 0.2 eV (0.87 on average) were 58% off, and 86% had the right sign. So rev-vdW-DF2 missed our pass mark (0.2 eV and 25%, with differences under 50% off and 85% right in sign). RPBE met it. Trends between faces are barely tested. No measured case had a halogen, a precursor or a large ligand, or was on Mo or a silicide.", "That check is of clean faces. Among spectators only two values were checked, water's binding among O on Ru and CO's barrier to burning among O on Rh (with 0.44 of a layer, against the measured 0.5), and the mean absolute error was 0.18 eV (20% of the mean size) in rev-vdW-DF2, 0.33 (37%) in r²SCAN+rVV10, 0.18 (21%) in optB88-vdW and 0.27 (30%) in RPBE. These are too few for a pass.", "A lower arrangement may exist. A fragment that is no step's reactant has seldom had such a start.", "It found one for 1 of the 2 that had none.", "In 14 random cases with no spin in the narrower cells, VASP's r²SCAN+rVV10 gave the saddles' heights over their two ends within 0.008 eV of this program's on average (1.0% of their mean size), and 0.04 eV at worst."], "outcome": "The top is a saddle that was converged on DFT's forces, with a negative curvature along its mode. DFT relaxations from its two sides gave the structures before and after it. Those could stop at 0.05 eV/Å, so either may be a shelf and no true minimum.", "top_above_the_reactants_eV": {"covered": {"r²SCAN+rVV10": 0.73, "optB88-vdW": 1.03, "RPBE": 1.59}, "clean": {"rev-vdW-DF2": 0.21, "r²SCAN+rVV10": 0.24, "optB88-vdW": 0.25, "RPBE": 0.28}}, "top_above_the_free_molecule_eV": {"covered": {"r²SCAN+rVV10": 0.53, "optB88-vdW": 0.78, "RPBE": 1.69, "signs": "agree"}, "clean": {"rev-vdW-DF2": -0.06, "r²SCAN+rVV10": -0.05, "optB88-vdW": -0.05, "RPBE": 0.29}}, "top_above_the_products_eV": {"covered": {"r²SCAN+rVV10": 1.15, "optB88-vdW": 1.21, "RPBE": 1.27}, "clean": {"rev-vdW-DF2": 1.96, "r²SCAN+rVV10": 2.19, "optB88-vdW": 2.05, "RPBE": 2.02}}, "reaction_energy_eV": {"covered": {"r²SCAN+rVV10": -0.42, "optB88-vdW": -0.18, "RPBE": 0.32, "signs": "differ, but only by RPBE's"}, "clean": {"rev-vdW-DF2": -1.75, "r²SCAN+rVV10": -1.94, "optB88-vdW": -1.8, "RPBE": -1.74}}, "rise_of_the_top_from_the_clean_face_eV": {"r²SCAN+rVV10": 0.58, "optB88-vdW": 0.83, "RPBE": 1.4, "signs": "agree"}, "rates": {"about": "By transition-state theory, at kT/h over the highest in free energy of the top and the two sides, with no tunnelling, diffusion or count of equivalent paths. Where two fragments meet, a constant is per site, and is to be multiplied by both coverages. The adsorbate's atoms vibrate harmonically on a rigid slab, with imaginary modes and those under 50 cm⁻¹ raised to that, which understates the entropy of what is loosely bound. They leave out the layer's own vibrations and the entropy of its arrangements.", "°C": [200, 300, 400], "forward": {"rev-vdW-DF2_zero_point_change_to_the_top_eV": -0.09, "rev-vdW-DF2_prefactor_over_the_top_at_300_°C_per_s": "1.4e+11", "log10_rate_constant_per_s": {"rev-vdW-DF2": [3.0, 4.4, 5.4], "r²SCAN+rVV10": [4.4, 5.6, 6.4], "optB88-vdW": [1.2, 3.0, 4.2], "RPBE": [-4.8, -2.0, -0.1], "range": [9.2, 7.6, 6.5], "range_without_RPBE": [3.2, 2.6, 2.2]}}, "backward": {"rev-vdW-DF2_zero_point_change_to_the_top_eV": -0.1, "rev-vdW-DF2_prefactor_over_the_top_at_300_°C_per_s": "1.4e+13", "log10_rate_constant_per_s": {"rev-vdW-DF2": [2.3, 4.3, 5.6], "r²SCAN+rVV10": [1.9, 3.9, 5.4], "optB88-vdW": [1.3, 3.5, 5.0], "RPBE": [0.7, 2.9, 4.5], "range": [1.6, 1.4, 1.1], "range_without_RPBE": [1.0, 0.8, 0.6]}}, "from_the_gas": {"about": "Of an ideal gas that is trapped at every collision, and then either leaves or takes this step, on 15 sites a nm². It assumes a free way to where the path begins, which may be a ready hole in the layer, so the real chance may be orders of magnitude lower.", "collisions_per_site_and_s_at_10_Pa": [13000.0, 12000.0, 11000.0], "log10_chance_per_collision_if_the_way_in_is_free": {"rev-vdW-DF2": [-9.1, -7.9, -7.0], "r²SCAN+rVV10": [-7.7, -6.7, -6.0], "optB88-vdW": [-10.3, -8.9, -7.9], "RPBE": [-20.0, -16.9, -14.7], "range": [12.3, 10.2, 8.7], "range_without_RPBE": [2.6, 2.2, 1.9]}}}, "in_rev-vdW-DF2": {"apart": {"HCl*": "it lies clear of the slab", "Cl*": "Cl to 1 Si", "H*": "H to 1 Mo and 1 Si"}, "along_the_path": {"before": {"eV_against_the_top_on_the_structures_mesh": -0.69, "parting_Cl1–H2_Å": 1.3, "bonded": "it lies clear of the slab"}, "top": {"eV_against_the_top_on_the_structures_mesh": 0.0, "parting_Cl1–H2_Å": 1.58, "bonded": "Cl to 1 Si; H to 1 Mo"}, "after": {"eV_against_the_top_on_the_structures_mesh": -0.68, "parting_Cl1–H2_Å": 2.58, "bonded": "Cl to 1 Si; H to 1 Mo and 1 Si"}}, "at_the_top": {"bonds_to_the_slab_Å": {"Cl1–Si(s)": [2.54], "H2–Mo(s)": [2.15]}, "own_bonds_Å": {"Cl1–H2": 1.58}, "bader_charge_e": -0.33, "bader_charges_e": {"Cl1": -0.43, "H2": 0.1}, "work_function_eV": {"the_layer_alone": 5.72, "with_it": 5.8}, "wavenumbers_cm-1": "857i 127 161 209 567 748", "to_the_nearest_spectators_Å": ["Cl1–Cl(l) 3.13", "Cl1–Cl(l) 3.19", "Cl1–Cl(l) 3.34"], "structure_Å": "Cl1 0.00 0.00 1.08; H2 -0.95 0.64 -0.01; Si(s) 1.07 0.60 -1.15; Mo(s) -1.34 1.50 -1.94; Cl(l) 1.44 -2.70 0.44; Cl(l) 0.48 3.14 1.43; Cl(l) -3.32 -0.12 1.45"}}, "notes_on_the_results": {"doubts": ["HCl*, with the layer, moves an atom of the slab by about 1.78 Å, so it doesn't simply lie on the face as that was cut.", "Cl*, with the layer, moves an atom of the slab by about 1.34 Å, so it doesn't simply lie on the face as that was cut.", "H*, with the layer, moves an atom of the slab by about 1.33 Å, so it doesn't simply lie on the face as that was cut.", "The top, with the layer, moves an atom of the slab by about 1.74 Å, so it doesn't simply lie on the face as that was cut."]}, "run_times": ["a search for a fragment's layers with the learned potential PET-MAD (102 atoms): 1,778 s on 16 vCPUs (AMD EPYC).", "anneals by molecular dynamics, and relaxations with a learned potential, and not DFT (94 atoms): 93 s on one shared H100.", "relaxations with a learned potential, and not DFT (94 atoms): 1 s on one shared H100.", "rev-vdW-DF2 relaxation of a slab in our DFT code, 5 runs (94 atoms): 45 to 88 s each on 16 vCPUs (AMD EPYC, Intel Xeon).", "rev-vdW-DF2 single point on a slab in our DFT code, with a search for lower electronic states, 5 runs (94 to 96 atoms): 62 to 746 s each on 16 vCPUs (AMD EPYC, Intel Xeon).", "a search for a fragment's poses with the learned potential PET-MAD (86 atoms): 168 s on 16 vCPUs (AMD EPYC).", "a search for a step's saddles with the learned potential PET-MAD, 2 runs (86 to 96 atoms): 1,138 to 2,867 s each on 16 vCPUs (AMD EPYC, Intel Xeon).", "a search for a fragment's poses among spectators with the learned potential PET-MAD (96 atoms): 889 s on 16 vCPUs (Intel Xeon).", "rev-vdW-DF2 search for a saddle and its ends in our DFT code, with the learned potential PET-MAD choosing the steps (96 atoms): 746 s on 16 vCPUs (AMD EPYC).", "r²SCAN+rVV10 single point on a slab in our DFT code, with a search for lower electronic states, 3 runs (94 to 96 atoms): 91 to 384 s each on 16 vCPUs (AMD EPYC, Intel Xeon).", "optB88-vdW single point on a slab in our DFT code, with a search for lower electronic states, 3 runs (94 to 96 atoms): 32 to 61 s each on 16 vCPUs (AMD EPYC, Intel Xeon).", "RPBE single point on a slab in our DFT code, with a search for lower electronic states, 3 runs (94 to 96 atoms): 29 to 67 s each on 16 vCPUs (AMD EPYC, Intel Xeon).", "rev-vdW-DF2 force constants of an adsorbate by finite differences in our DFT code (96 atoms): 860 s on 16 vCPUs (Intel Xeon)."]}